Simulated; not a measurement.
{"formula": "Ca6Pb2NF", "space_group": "Fm-3m", "property": "spin–orbit splittings at the band edges", "method": {"name": "r²SCAN with spin–orbit coupling", "program": "dft", "known_error": "In our tests on 11 semiconductors with no atom heavier than tellurium, r²SCAN's split-off energies were typically 5% under the measured ones (in Carrier and Wei, arXiv:cond-mat/0403409), while its gaps are usually too narrow, and its spin splittings have had only one test against measurement (Sakano et al., arXiv:1205.3005)."}, "notes": ["The bands, and so the gap, were made self-consistent with spin–orbit coupling, with no atom moved.", "The crystal has an inversion, which with time reversal keeps every level twofold, so no band's spins are split.", "The remaining notes are on the crystal's structure and ground state.", "The ground state's two gaps alone don't show whether spin–orbit coupling has inverted the bands.", "Without spin–orbit coupling, the gap in r²SCAN of a compound of Pb, Bi or Po can be far wider than the real one, as it is in PbTe and Bi₂Te₃.", "With spin–orbit coupling a gap in r²SCAN is usually too narrow, unless the bands are inverted, so it needn't be nearer the real one than the gap without."], "caution": "Some of these results are doubtful; see the notes after them.", "structure": {"cell": {"a": 9.828}, "sites": [["Ca", "24e", 0.2406, 0, 0], ["Pb", "8c", 0.25, 0.25, 0.25], ["N", "4a", 0, 0, 0], ["F", "4b", 0.5, 0.5, 0.5]], "relaxed_in": "r²SCAN", "starting_structure": "a calculated one from the Alexandria database"}, "values": {"r²SCAN_gap_without_the_coupling_eV": 0.42, "r²SCAN_gap_with_the_coupling_eV": 0.09, "valence_top_at": "Γ", "conduction_bottom_at": "Γ", "valence_spin_splitting_meV": 0, "valence_spin_splitting_coefficient_α_eV_Å": 0, "conduction_spin_splitting_meV": 0, "conduction_spin_splitting_coefficient_α_eV_Å": 0}, "ground_state": {"method": "r²SCAN", "program": "dft", "energy_above_hull_meV_per_atom": 0, "magnetic_order": "none"}, "notes_on_the_results": {"notes": ["In so narrow a gap the coupling may have inverted the bands, which this calculation doesn't check.", "Without the coupling, the valence edge at Γ is a threefold level. With it, the edge there is fourfold, counting spins, and a twofold level lies 1.21 eV lower. That is large beside the gap at that point, which is 89 meV with the coupling and 423 meV without it. So the bands are near an inversion, and it isn't counted as a split-off energy.", "Without the coupling, the conduction edge isn't a threefold level that lies clear of the other bands, so it gets no split-off energy."]}, "run_times": {"this_property": ["r²SCAN+SOC single point with band energies (10 atoms, 4×4×4 k-mesh, with a search for the band edges over many further k-points): 4 s on 16 vCPUs (AMD EPYC)."]}}